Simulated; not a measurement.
{"material": "amorphous Ge₁₄S₆₇Se₁₉", "nominal_atomic_percent": {"Ge": 14.0, "S": 67.0, "Se": 19.0}, "how_its_cells_were_made": "A learned potential (a NEP) cooled 6 melts of about 100 atoms (starting temperature 1200 K) at 0.7 K/ps, under 0.3 GPa, and another, PET-MAD, annealed them. VASP, in r²SCAN+rVV10 without spin, then relaxed each glass's atoms and volume at 0 K. The melts were cooled under a load, which was chosen to bring six trial glasses near their measured densities. So fast a quench leaves more disorder than a real glass has, and the composition may really crystallise or unmix.", "cell": "Number 2 of 6. One cell's values scatter about the glass's.", "atoms_in_the_cell": {"Ge": 14, "S": 67, "Se": 19}, "structure": {"method": "A learned potential's quench, last relaxed in r²SCAN+rVV10 by our DFT code.", "cubic_cell_side_angstrom": 14.106, "positions_angstrom": {"Ge": [[0.96, 1.89, 9.08], [11.81, 12.65, 13.22], [8.13, 2.39, 3.44], [13.74, 4.18, 11.38], [11.93, 6.68, 5.51], [10.31, 3.58, 5.04], [4.4, 1.97, 8.56], [9.36, 7.97, 11.41], [13.05, 13.44, 10.35], [6.31, 1.01, 10.99], [6.78, 11.69, 4.93], [13.65, 2.68, 4.26], [2.92, 14.03, 3.0], [10.81, 5.36, 11.4]], "S": [[4.55, 12.63, 12.45], [2.75, 11.93, 3.79], [1.89, 5.0, 9.11], [0.88, 1.13, 5.19], [9.61, 7.15, 3.26], [6.31, 6.96, 2.67], [8.75, 5.88, 10.73], [4.02, 3.73, 7.18], [1.62, 8.52, 8.08], [5.63, 7.43, 11.43], [5.06, 13.01, 5.61], [11.87, 10.8, 1.8], [6.94, 1.05, 13.11], [6.72, 9.84, 6.21], [12.87, 6.86, 7.55], [6.24, 0.78, 7.92], [11.65, 12.02, 7.29], [0.52, 4.69, 4.5], [1.94, 6.44, 14.1], [13.14, 10.01, 0.4], [12.11, 10.46, 12.77], [13.97, 10.53, 4.98], [13.11, 4.94, 13.42], [10.97, 12.51, 10.28], [1.49, 0.14, 1.28], [4.75, 8.18, 3.19], [9.86, 3.72, 2.86], [5.9, 4.07, 6.43], [2.82, 8.68, 6.43], [11.88, 3.83, 10.18], [13.11, 0.86, 8.72], [13.35, 14.09, 12.45], [4.74, 2.58, 10.68], [3.03, 4.92, 13.28], [2.65, 0.56, 8.46], [5.05, 14.06, 2.3], [10.03, 13.23, 11.98], [11.09, 4.5, 13.47], [8.32, 0.43, 2.34], [9.53, 13.51, 3.65], [3.14, 6.96, 3.71], [7.56, 10.4, 13.33], [1.5, 11.38, 11.66], [1.97, 8.17, 13.0], [10.01, 9.16, 8.25], [10.24, 5.41, 6.28], [5.54, 13.01, 10.68], [6.51, 10.95, 2.84], [5.23, 1.93, 1.73], [5.96, 3.01, 3.33], [3.25, 6.73, 5.73], [8.57, 2.34, 5.63], [8.77, 11.45, 0.55], [7.7, 1.36, 9.28], [8.43, 10.41, 2.28], [13.7, 8.74, 7.73], [2.55, 13.05, 12.32], [0.62, 5.97, 10.43], [12.0, 12.83, 1.35], [7.03, 4.96, 7.88], [8.43, 13.17, 5.35], [2.78, 1.57, 4.51], [3.64, 9.24, 13.6], [12.02, 2.33, 5.71], [13.14, 5.9, 3.75], [9.89, 10.8, 7.1], [0.76, 3.79, 7.88]], "Se": [[8.75, 9.79, 10.05], [6.61, 4.87, 13.1], [0.97, 2.26, 1.16], [6.04, 10.85, 8.07], [12.44, 12.23, 5.3], [0.63, 11.86, 9.7], [4.83, 9.46, 11.74], [11.7, 7.55, 11.4], [0.75, 11.16, 3.11], [7.94, 2.99, 13.55], [4.09, 11.74, 7.14], [7.75, 6.57, 4.35], [8.23, 8.31, 13.49], [4.59, 6.71, 9.63], [10.84, 8.54, 4.44], [4.84, 5.04, 0.52], [1.2, 2.42, 11.37], [6.27, 7.03, 8.02], [12.89, 2.37, 2.04]]}}, "density": {"method": "The volume that VASP's r²SCAN+rVV10 gave after the learned potential's quench.", "known_error": "It was about 4% under the measured density in 32 chalcogenide glasses and films.", "g_per_cm3": 2.76}, "thermal_conductivity": {"method": "Calculated by the harmonic theory of Allen and Feldman, in r²SCAN+rVV10 without spin, by our plane-wave PAW DFT code. That relaxed the cell's atoms again at its volume, to 0.003 eV/Å, and found its force constants by perturbation theory, at 300 eV and Γ. They were interpolated to 4×4×4 wavevectors, with the long-ranged forces of the Born charges. A mode's diffusivity sums its couplings to the others by the heat flux, and we gave that sum's delta function a Gaussian's standard deviation of 0.57 meV, which is four spacings of the lower half of the modes. The modes have Bose–Einstein statistics, and the structure is frozen at every temperature. Anharmonicity, the long free paths of sound waves, any electrons' heat and a film's interfaces are left out.", "known_error": "It usually reads low, and it failed its check on changes. For about 35 chalcogenide glasses and films at room temperature, it gave a median of about 0.75 of the measured value, and 0.6 to 1.15 for eight in ten. Most bulk selenides read about 0.7, as did Ge₂Sb₂Te₅, the best-measured film, while one laboratory's films and two Te-rich glasses mostly read high. It followed the changes among bulk Ge–Ga–Se glasses, but among like tellurides it did worse than assuming none. Other temperatures are unchecked, and many such glasses soften or crystallise below 600 K.", "at_300_k_w_per_m_k": 0.14, "along_x_y_and_z_at_300_k_w_per_m_k": [0.173, 0.139, 0.107], "by_temperature_w_per_m_k": {"100 K": 0.123, "150 K": 0.132, "200 K": 0.136, "250 K": 0.138, "300 K": 0.14, "400 K": 0.141, "500 K": 0.142, "600 K": 0.142}}, "dielectric_response": {"method": "Perturbation theory in r²SCAN+rVV10 by our DFT code, on one shifted k-point, with the ions' part from the harmonic modes at Γ. One soft mode can dominate that part in a cell.", "known_error": "These weren't checked against measurements, and defect levels in a quenched cell's gap can inflate them. In 99 chalcogenide cells the electronic constant was a median 6% above that of a method in VASP, and the static one 9%.", "electronic_dielectric_constant": 4.92, "static_dielectric_constant": 5.73, "mean_born_charges_e": {"Ge": 2.34, "S": -0.46, "Se": -0.09}}, "run_times": ["r²SCAN+rVV10 relaxation, perturbation theory with a field and Allen–Feldman sums in our DFT code (100 atoms): 657 s on 16 vCPUs (AMD EPYC)."]}